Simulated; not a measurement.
{"formula": "Mg2ZnO3", "space_group": "Cmc2_1", "property": "point defect", "of": {"defect": "F on O's site", "site": ["O", "4a", 0, 0.3329, 0.8865]}, "method": {"name": "HSE06 supercell at one k-point, with the atoms held where r²SCAN left them after a search in PBEsol, and corrected for its size", "program": "VASP 6.6.1, with our DFT code for the band gap and the permittivities, and pydefect 0.10.1 for the correction"}, "notes": ["Charges from +1 to −1 were calculated, in a supercell of 72 atoms whose images lie 9.8 Å apart. There, at one mean-value k-point, away from Γ, VASP relaxed twelve defect structures with PBEsol, and then, with r²SCAN, the best at each charge that the defect held. A relaxation stops, often at its first step in the second functional, once it is predicted to gain under 4 meV more in the first or 8 meV in the second, and that gain is counted. One that runs out of steps may have up to 50 meV left. The size correction (after Kumagai and Oba) uses a static permittivity of 6.1 to 7.3 by axis. Of two sites it is on the one that is lowest at a charge of +1, by 0.04 eV in PBEsol. Its other charges were started only there, and on another site its levels may differ.", "Only the nearest neighbours are listed, so longer bonds may be left out.", "The remaining notes are on the crystal's structure and ground state.", "The gap in r²SCAN is typically 20 to 30% too narrow, by our tests."], "caution": "Some of these results are doubtful; see the notes after them.", "values": {"host_band_gap_eV": 4.3, "stable_charges": [1, 0], "transition_levels": [{"charges": "+1/0", "above_valence_band_eV": 4.19, "below_conduction_band_eV": 0.11, "kind": "shallow donor"}]}, "structure": {"cell": {"a": 9.781, "b": 5.645, "c": 5.131}, "sites": [["Mg", "8b", 0.1663, 0.168, 0], ["Zn", "4a", 0, 0.3324, 0.4979], ["O", "4a", 0, 0.3329, 0.8865], ["O", "8b", 0.1677, 0.1648, 0.3856]], "relaxed_in": "r²SCAN", "starting_structure": "a calculated one from the Alexandria database"}, "ground_state": {"method": "r²SCAN", "program": "our DFT code", "energy_above_hull_meV_per_atom": 72, "magnetic_order": "none"}, "notes_on_the_results": {"notes": ["VASP then ran HSE06 on two of the defect's structures and on the perfect cell, with the atoms held. Those are the states that were stable in r²SCAN or might become so, and the hybrid hasn't tested any other charge. The valence-band top is the perfect cell's highest level, moved by r²SCAN's step from its k-point to the true top, and the gap of 4.3 eV is HSE06's by our DFT code.", "As the Fermi level rises through the gap, the defect's charge goes from +1 to 0. (+1/0) is shallow: no deeper state of its electron was found, and a hydrogen-like model with a calculated band mass of 0.34 free-electron masses binds it by roughly 0.11 eV. No negative state was found to be stable in the gap.", "Counting from the valence-band top, the study from r²SCAN's energies, in the same gap, has (+1/0) shallow, about 0.11 eV from the conduction-band bottom by a hydrogen-like model.", "At a charge of +1, it has 2 Mg at 1.99 Å and 2 Zn at 2.30 to 2.34 Å, where O had 2 Mg at 1.96 Å and 2 Zn at 1.98 Å.", "In HSE06 some of the charge is in a band at a charge of 0, so that state is left out.", "At a charge of −1 the extra electrons spread widely from each of the search's usual starting structures that settled in PBEsol, whose conduction band lies too low. So four distorted starting structures were relaxed again at a k-point where that band lies 0.94 eV higher. The lowest structure that kept those electrons localised was relaxed in r²SCAN at the usual k-point, and kept them there too.", "These further numbers aren't settled. A state at a charge of 0 isn't counted, since some of the charge is in a band. If it is counted, then by HSE06's own states, at +1 and 0, (+1/0) lies 0.16 eV inside the conduction band. The energy of so spread an electron depends on the cell. At its one k-point, the perfect crystal's lowest empty level lies 0.72 eV above the conduction-band bottom, and the electron gains up to 0.15 eV by exchange with itself.", "A shallow level's depth isn't the hybrid's own, since the model takes its mass and permittivity from the study in r²SCAN. HSE06 often makes so wide a gap too narrow, by a few tenths of an eV or, in the widest, by over 2 eV, so levels may lie further from one edge or both than is given, and one just inside the true gap may be missed.", "The remaining notes are on the crystal's structure and ground state.", "Another structure of this formula, one from the Materials Project in space group P-3m1, lies 38 meV per atom below the crystal."], "on_the_method": {"known_error": "Twenty donors' levels were 0.13 eV from measured ones on average, but the eight deeper than 0.1 eV were 0.3 off and the worst 1.2."}}, "run_times": {"this_property": ["Our DFT code, r²SCAN single point (12 atoms, 72 k-points): 8 s on 4 vCPUs (AMD EPYC).", "Our DFT code, HSE06 single point (12 atoms, 36 k-points): 18 s on 16 vCPUs (AMD EPYC).", "Our DFT code, r²SCAN single point with band energies (12 atoms, 150 k-points, bands at 4 k-points): 12 s on 4 vCPUs (AMD EPYC).", "Our DFT code, r²SCAN DFPT Γ-point phonons, permittivity and Born charges with their ground state (12 atoms, 72 k-points, further k-points of its own for the field's response): 24 s on 16 vCPUs (AMD EPYC).", "pydefect, finite-size charge corrections, 13 runs: 2 to 4 s each on 4 vCPUs (AMD EPYC), summing to 31 s.", "Its runs, timed or not, include those on the perfect crystal, and the semilocal search for the defect's structures."]}}